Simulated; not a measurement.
{"formula": "CaAg2ZnF8", "space_group": "P-1", "property": "lattice thermal conductivity", "of": {"temperature_K": 300}, "method": {"name": "the phonons' Boltzmann equation with three-phonon, four-phonon and isotope scattering but none by spins, and wave-like tunnelling between branches, on forces from r²SCAN", "program": "The DFT code, phono3py 4.13 and FourPhonon 1.3, with our own scripts for the force constants", "known_error": "In our test of r²SCAN near 300 K on 7 crystals with such strongly damped phonons, it was typically a factor of 1.4 from the measured value, and mostly too low. None of those was a metal or a magnet, or held hydrogen."}, "notes": ["The crystal is taken as perfectly ordered, and any mixing of its elements on one kind of site, as in a solid solution, would usually lower the conductivity, and greatly if their masses differ widely.", "The conductivity is a mean over directions, for the perfect lattice as it is at 0 K, whether or not that survives to this temperature.", "The force constants were fitted to the forces in 70 randomly displaced supercells, with Born charges found by perturbation theory with PBEsol+U, on the crystal as relaxed in that, with a U of 5 eV on Ag.", "The forces are those of the antiferromagnetic state that was calculated, at 0 K. Heat that the spins carry is left out, and so is their scattering of phonons. That scattering would lower the lattice's part, above all where the spins are disordered. In our test at 300 K, MnF₂, MnO and MnTe, and NiO and Fe₂O₃ with a U, came out at 0.7 to 1.4 times their measured conductivities, but Cr₂O₃ at 3.4 times.", "The strongest bonds set the cubic forces' share, which says little of a loosely held atom.", "The carriers' medians are weighted by the heat that each mode carries, and that of the free path needn't be the product of the other two. These medians follow whichever modes still carry the heat, so more scattering can raise them.", "Branches are counted from the lowest at each wavevector.", "The phonons' mesh has 847 wavevectors, and a listed mode's share of the heat is that of all its equivalent wavevectors together. The modes nearest Γ also stand for the longer waves that the mesh misses, so their shares, and those of the lowest frequencies, depend on the mesh. The four-phonon rates are sampled at random, so the lifetime and share of a mode that is scattered mostly that way can be far off.", "Tunnelling between branches is in the conductivity, and is left out of the shares of the heat and of the medians.", "An element's sites are numbered in the order in which the structure lists them.", "The heat capacity and the diffusivity too are the vibrations' alone.", "Wavevectors q are in the reciprocal axes of the conventional cell.", "The remaining notes are on the crystal's structure and ground state.", "r²SCAN can choose the wrong magnetic order, or give one to a crystal that really has none."], "caution": "Some of these results are doubtful; see the notes after them.", "structure": {"cell": {"a": 4.953, "b": 4.991, "c": 6.961, "alpha": 85.97, "beta": 86.69, "gamma": 87.41}, "sites": [["Ag", "2i", 0.4889, 0.4889, 0.2632], ["Ca", "1a", 0, 0, 0], ["Zn", "1b", 0, 0, 0.5], ["F", "2i", 0.1821, 0.8012, 0.732], ["F", "2i", 0.1847, 0.8038, 0.2732], ["F", "2i", 0.2843, 0.267, 0.4855], ["F", "2i", 0.3189, 0.2993, 0.9709]], "relaxed_in": "r²SCAN", "starting_structure": "a calculated one from the Alexandria database"}, "values": {"conductivity_W_per_m_K": 1.6, "conductivity_by_axis_W_per_m_K": {"a": 1.6, "b": 1.6, "c": 1.6}, "principal_conductivities_W_per_m_K": [1.1, 1.8, 2.0], "isotopically_pure_conductivity_W_per_m_K": 1.6, "conductivity_in_100_nm_grains_W_per_m_K": 1.6, "conductivity_by_axis_within_one_100_nm_grain_W_per_m_K": {"a": 1.6, "b": 1.5, "c": 1.6}, "frequency_below_which_heat_is_carried_in_100_nm_grains_cm-1": {"50%": 87, "90%": 315}, "percent_of_heat_by_the_lowest_three_branches_in_100_nm_grains": 38, "lattice_thermal_diffusivity_mm2_per_s": 0.64, "isochoric_heat_capacity_MJ_per_m3_K": 2.57, "heat_carriers": {"median_free_path_nm": 1.6, "median_speed_km_per_s": 2.0, "median_lifetime_ps": 0.83, "percent_of_heat_capacity_that_carries_half_the_heat": 8.2}, "frequency_below_which_heat_is_carried_cm-1": {"50%": 84, "90%": 308}, "percent_of_heat_by_frequency_cm-1": {"0 to 50": 30, "50 to 100": 28, "100 to 150": 14, "150 to 200": 9, "200 to 250": 7, "250 to 300": 3, "300 to 350": 3, "350 to 400": 3, "over 400": 4}, "percent_of_heat_by_branch": {"1": 18, "2": 16, "3": 7, "4": 5, "5": 4, "6": 4, "7 to 36": 46}, "modes_that_carry_the_most_heat": [{"branch": 2, "at": "q = (1/11, 0, 0)", "equivalent_wavevectors": 2, "frequency_cm-1": 22, "speed_km_per_s": 4.0, "lifetime_ps": 8.8, "percent_of_heat": 1.4}, {"branch": 2, "at": "q = (1/11, 0, −1/7)", "equivalent_wavevectors": 2, "frequency_cm-1": 28, "speed_km_per_s": 3.3, "lifetime_ps": 8.6, "percent_of_heat": 0.8}, {"branch": 2, "at": "q = (1/11, 1/11, 0)", "equivalent_wavevectors": 2, "frequency_cm-1": 19, "speed_km_per_s": 2.3, "lifetime_ps": 13, "percent_of_heat": 0.6}, {"branch": 1, "at": "q = (1/11, 0, 0)", "equivalent_wavevectors": 2, "frequency_cm-1": 11, "speed_km_per_s": 2.9, "lifetime_ps": 7.3, "percent_of_heat": 0.6}, {"branch": 2, "at": "q = (2/11, 1/11, 0)", "equivalent_wavevectors": 2, "frequency_cm-1": 31, "speed_km_per_s": 3.1, "lifetime_ps": 7.3, "percent_of_heat": 0.5}, {"branch": 2, "at": "q = (0, 1/11, 1/7)", "equivalent_wavevectors": 2, "frequency_cm-1": 22, "speed_km_per_s": 3.1, "lifetime_ps": 5.4, "percent_of_heat": 0.5}, {"branch": 3, "at": "q = (1/11, 0, 0)", "equivalent_wavevectors": 2, "frequency_cm-1": 24, "speed_km_per_s": 4.6, "lifetime_ps": 2.3, "percent_of_heat": 0.5}, {"branch": 2, "at": "q = (1/11, 0, 1/7)", "equivalent_wavevectors": 2, "frequency_cm-1": 24, "speed_km_per_s": 3.3, "lifetime_ps": 4.4, "percent_of_heat": 0.4}], "heat_capacity_weighted_anharmonic_linewidth_percent_of_frequency": 7.2, "cubic_forces_at_classical_thermal_displacements_percent_of_harmonic": 24, "four_phonon_percent_of_heat_carrying_phonons_scattering": 27, "tunnelling_percent_of_conductivity": 35}, "ground_state": {"method": "r²SCAN", "program": "dft", "energy_above_hull_meV_per_atom": 57, "magnetic_order": "antiferromagnetic"}, "notes_on_the_results": {"notes": ["The direction of the lowest principal value lies 50° from c.", "The conductivity would be 35% higher without four-phonon scattering, and 2% lower in the relaxation-time approximation.", "Our own correction for the longest sound waves, which phono3py's mesh samples poorly, gives 2% of the conductivity.", "The grains' walls are taken to scatter every phonon. The conductivity in grains includes 0.57 W/(m K) of tunnelling, which was calculated again with the walls' scattering added to the modes' widths. The values by axis within one grain include tunnelling.", "Tunnelling isn't calculated again for the mean values without four-phonon scattering and with one isotope of each element, but is held at 0.57 W/(m K).", "By the fitted force constants, the lowest optical mode at Γ is 31 cm⁻¹, with 100% of its kinetic energy on F (28% on F4 and 28% on F3); and the lowest mode of the waves that double the cell, at q = (0, 0, 1/2), is 20 cm⁻¹, with 64% of its kinetic energy on F (20% on F3 and 17% on F4), 21% on Ca and 15% on Ag. Under 40 cm⁻¹ the fit can be off by tens of cm⁻¹, and can hide a weak instability. A mode can be low because its atoms are heavy, so these shares needn't show which atom is held most loosely.", "At 300 K its phonons are strongly damped. Heat then also shifts their frequencies, which is left out, and can change the value by a third or more.", "A separate calculation of its harmonic spectrum, by frozen waves, found no imaginary mode at its own wavevectors.", "The remaining notes are on the crystal's structure and ground state.", "Without a U, the gap in r²SCAN of a compound with moments on an open d shell can be several times too narrow."]}, "run_times": {"this_property": ["Drawing of randomly displaced supercells: 3 s on 4 vCPUs (AMD EPYC).", "r²SCAN single point, 74 runs (spin-polarised): from 13 s (96 atoms, 4 k-points) to 3.2 min (120 atoms, 2×2×2 k-mesh) on 16 vCPUs, summing to 56 min.", "PBEsol+U single point, 4 runs (24 atoms, spin-polarised): from 17 s to 27 s (both of those: 30 k-points) on 4 vCPUs, summing to 85 s.", "PBEsol+U single point (24 atoms, 120 k-points, spin-polarised): 20 s on 16 vCPUs (AMD EPYC).", "PBEsol+U search for the lowest filling of the orbitals, 2 runs (24 atoms, 12 k-points, spin-polarised, light settings): 20 to 22 s each on 4 vCPUs (Intel Xeon).", "PBEsol+U relaxation (24 atoms, 30 k-points, spin-polarised, 6 steps): 11 s on 16 vCPUs (AMD EPYC).", "PBEsol+U single point with band energies, 3 runs (24 atoms, 120 k-points, spin-polarised): from 21 s (bands at 46 k-points) to 46 s (bands at 116 k-points) on 16 vCPUs (AMD EPYC), summing to 93 s.", "PBEsol+U DFPT permittivity and Born charges with their ground state (24 atoms, 80 k-points, further k-points of its own for the field's response, spin-polarised): 3.3 min on 16 vCPUs (Intel Xeon).", "phono3py and FourPhonon, phonon Boltzmann transport with three-phonon scattering and randomly sampled four-phonon processes, after a fit of force constants to given forces (12 atoms, 847 three-phonon q-points): 14 min on 16 vCPUs (AMD EPYC).", "Together these used 20 vCPU-hours."]}}